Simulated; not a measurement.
{"molecule": "YEt2(NH2)", "what": "How amidodiethylyttrium ionises, takes up an electron and breaks into ions, in the gas", "formula": "C4H12NY", "ligands": {"Et": "ethyl", "NH2": "amido"}, "about": "Each species is calculated as one molecule in vacuum, in its lowest form found. Molecules are chosen to fill series, and some have never been made.", "note": "YEt2(NH2) has 2 further Y–C contacts at a bonding distance (2.71 Å) and 2 further Y–H contacts at a bonding distance (2.39 Å).", "series": ["The ions of MEt2(NH2), in the gas", "The ions of Y(NH2)X2, in the gas", "The ions of YEt2X, in the gas", "The ions of YEt₃₋ₙ(NH2)ₙ, in the gas", "Ions by the loss of Et from MEt2(NH2), in the gas", "Ions by the loss of X from Y(NH2)X2, in the gas", "Ions by the loss of Et from YEt2X, in the gas", "Ions by the loss of NH2 from MEt2(NH2), in the gas", "Ions by the loss of NH2 from Y(NH2)X2, in the gas", "Ions by the loss of X from YEt2X, in the gas"], "method": {"program": "PySCF 2.15.1, with density fitting. Our own code converges most of its orbitals, by direct minimisation, moves the atoms, and does some of its sums in a faster order.", "structures": "Relaxed in ωB97X-D3(BJ) and def2-TZVP (def2-SVP on C and H past 12 atoms), with core potentials beyond Kr, and with diffuse s and p functions for an anion. Differences of its forces gave the harmonic vibrations. Hirshfeld's charges and spins rest on spherical, spin-restricted Hartree–Fock atoms in their ground configurations, with fractional fillings.", "search": "A neutral's shapes, conformers and spins were searched with the learned potential OrbMol-v2, and then with DFT. Each ion was relaxed in its likely spins, first in def2-SVP, from the neutral's structure, from forms that the potential proposed and, with up to 8 atoms, from stretched and bent ones. It's the lowest form that any start reached, even if its bonds changed. Other isomers weren't searched for, and may lie lower.", "energies": "Differences of single points on those structures, with all electrons and scalar relativity (X2C), in x2c-TZVPPall with diffuse s, p and d functions (on H, x2c-TZVPall with a diffuse s). Each electronic state is the lowest found in ωB97X-D3(BJ), and the other methods start from it. Open shells are unrestricted, and so is a singlet where that was found to lower it. The main method is ωB97M-V, whose VV10 term is added after convergence, and B2GP-PLYP is a double hybrid. Each species has the spin that is lowest in ωB97M-V, unless all three other functionals put another lower. PBE0, and r²SCAN more so, tend to spread a hole or an extra electron too widely, which makes such ions too stable. An anion counts only if it holds its electron, in ωB97M-V and at its own structure, since the energy of one that doesn't depends on the basis.", "CCSD(T)": "On BHandHLYP's determinant of the same state, in x2c-QZVPPall with diffuse s to f functions (on H, x2c-TZVPPall with diffuse s and p). The empty orbitals are cut to the natural ones with fillings over about 10⁻⁴, and MP2 adds the rest. The valence is correlated, with the outer core of groups 1 to 12 and the filled d shell of groups 13 and 14. It isn't extrapolated to a complete basis.", "shared_terms": "Every method's value includes the same spin–orbit shift, from two-component X2C with Boettger's screening, in a split-valence basis, with 30% exact and 70% non-collinear Slater exchange, whose spin part is scaled where a transition metal's spin would otherwise change. In tests that scaling itself lowered a state by up to 0.14 eV (2% of an ionisation energy), and which states had it isn't recorded. The shift can also miss much of a degenerate level's lowering, which matters most in small radicals of heavy metals. Adiabatic values and thresholds are for 0 K, with the same unscaled zero-point energies. Vertical ones have none. An affinity is positive where the anion lies below the neutral.", "neutrals_whose_search_was_refined_in_PBE0-D3(BJ)_in_dft": ["YEt2(NH2)", "C2H5", "YEt2", "NH2"]}, "checks_against_measurements": ["On 24 measured vertical ionisation energies of transition metals' compounds (d⁰ and d¹⁰ halides and oxides, metallocenes and two carbonyls), ωB97M-V is off by a mean of 0.22 eV (2.3%), which passes the limit of 5% that was set beforehand, as do its trends. It had no case like this one, so this counts as unchecked.", "On 23 measured adiabatic ionisation energies of transition metals' compounds (small oxides, carbonyls, Cp compounds and three monofluorides), ωB97M-V is off by a mean of 0.22 eV (2.9%), which passes the limit of 5% that was set beforehand, as do its trends. It had no case like this one, so this counts as unchecked.", "On 36 measured adiabatic electron affinities of transition metals' compounds (mostly oxides and carbonyls, with only two halides), ωB97M-V is off by a mean of 0.20 eV (9.8%), which passes the limit of 12% that was set beforehand, as do its trends. It had no case like this one, so this counts as unchecked.", "On 14 measured vertical detachment energies (two thirds of them of metal halides' closed-shell anions), ωB97M-V is off by a mean of 0.13 eV (2.7%), but that is too few to judge. It gave no value for 1 more. Its mean signed error is -2.0%, and its largest is 0.22 eV. Its differences between related molecules are 17% off, and 5 of the 5 that are clearly not zero have the right sign. The other methods' mean errors are PBE0-D3(BJ) 11.1% on 14, r²SCAN-D4 15.0% on 14, B2GP-PLYP-D3(BJ) 5.4% on 14, CCSD(T) 1.2% on 14.", "On 16 measured thresholds of dissociative ionisation (of halomethanes, three hydrides and three carbonyls), ωB97M-V is off by a mean of 0.25 eV (2.1%), which passes the limit of 3% that was set beforehand, as do its trends. It had no case like this one, so this counts as unchecked.", "Vertical affinities and the other thresholds have no check of their own."], "check_of_the_search": "120 of these molecules, of up to 25 atoms, were drawn at random and calculated again from other starts, with twice the search. Of 63 main-group ones, 59 kept their ionisation energies and adiabatic affinity within 0.05 eV (about 0.5% of an ionisation energy), and in 1 a value changed by over 0.2 eV or only one search found the ion. Of 57 with a transition metal, 54 kept their ionisation energies and adiabatic affinity within 0.05 eV (about 0.5% of an ionisation energy), and in none a value changed by over 0.2 eV or only one search found the ion.", "check_in_a_second_code": "Psi4 1.11 repeated ωB97M-V's single points for 56 small molecules drawn at random, from its own first guess and with no search for the electronic state. Of 99 adiabatic ionisation energies and affinities, 88 agree within 0.02 eV (about 0.2% of an ionisation energy, or 1% of an affinity), and 9 differ by over 0.1 eV. In 8 of those Psi4's total energies are the higher, as they would be if it stopped in a higher state. The median difference is 0.3 meV. ", "ionisation": {"vertical_ionisation_energy": {"eV": {"ωB97M-V": 7.85, "PBE0-D3(BJ)": 7.48, "r²SCAN-D4": 7.29, "B2GP-PLYP-D3(BJ)": 7.64, "CCSD(T)": 7.82}, "agreement": "They agree on its sign, and span 0.56 eV (7% of ωB97M-V's).", "of_which_eV": {"spin–orbit": 0.0}}, "adiabatic_ionisation_energy": {"eV": {"ωB97M-V": 7.03, "PBE0-D3(BJ)": 6.86, "r²SCAN-D4": 6.74, "B2GP-PLYP-D3(BJ)": 6.95, "CCSD(T)": 7.07}, "agreement": "They agree on its sign, and span 0.33 eV (5% of ωB97M-V's).", "of_which_eV": {"zero-point": -0.01, "spin–orbit": 0.0}}, "the_ion's_relaxation_from_the_neutral's_structure_in_ωB97M-V_eV": -0.81, "the_orbital_that_is_emptied_in_ωB97M-V": {"percent_on": {"C 2p": 70, "Y 4d": 12, "H 1s": 8, "C 2s": 5, "beyond the free atoms' filled and partly filled shells": 4}, "rms_radius_Å": 2.2, "without_that_electron_it_is_a": "doublet"}}, "attachment": {"adiabatic_electron_affinity": {"the_ion_is": "rearranged", "eV": {"ωB97M-V": 0.28, "PBE0-D3(BJ)": 0.43, "r²SCAN-D4": 0.41, "B2GP-PLYP-D3(BJ)": 0.41, "CCSD(T)": 0.49}, "agreement": "They agree on its sign, and span 0.21 eV (75% of ωB97M-V's).", "of_which_eV": {"zero-point": 0.05, "spin–orbit": 0.0}}, "anion's_vertical_detachment_energy": {"the_ion_is": "rearranged", "eV": {"ωB97M-V": 0.65, "PBE0-D3(BJ)": 0.79, "r²SCAN-D4": 0.78, "B2GP-PLYP-D3(BJ)": 0.76, "CCSD(T)": 0.85}, "agreement": "They agree on its sign, and span 0.20 eV (31% of ωB97M-V's).", "of_which_eV": {"spin–orbit": 0.0}}, "the_extra_electron's_orbital_in_the_relaxed_anion_in_ωB97M-V": {"percent_on": {"Y 5s": 40, "Y 4d": 18, "beyond the free atoms' filled and partly filled shells": 35}, "rms_radius_Å": 2.9, "without_that_electron_it_is_a": "singlet"}, "notes": ["At the neutral's structure, YEt2(NH2)⁻ isn't bound in these calculations, so no vertical affinity is given.", "YEt2(NH2)⁻ has 2 stretched or broken Y–H bonds (3.41, 3.49 Å).", "A spectrum is unlikely to show the adiabatic value, since that form is so unlike the neutral, and a barrier may lie between them."]}, "breaking": {"a_threshold_is": "The least energy that an electron has to bring, for two parts at rest in their lowest forms. An ion can appear later than that, since no barrier or rate of breaking is calculated, and attachment happens only at the molecule's resonances, which aren't calculated either. A negative threshold means that the step gives out energy. To break a bond into neutrals or an ion pair, an electron usually has to excite the molecule first, which can take several eV more than the energy given. Only the breaks that are listed were calculated, and another, such as one within a ligand or the loss of H2 or HX, may need less.", "breaks": [{"parts": [{"species": "YEt(NH2)", "name": "amido(ethyl)yttrium", "spins": {"YEt(NH2)": "doublet", "YEt(NH2)⁺": "singlet", "YEt(NH2)⁻": "singlet"}, "in_ωB97M-V_eV": {"adiabatic ionisation energy, to YEt(NH2)⁺ (rearranged)": 5.17, "adiabatic electron affinity": 0.83}, "notes": ["YEt(NH2)⁺ has 1 new Y–C contact at a bonding distance (2.63 Å) and 1 new Y–H contact at a bonding distance (2.26 Å).", "In the search's def2-SVP, the lowest form with the neutral's bonds is a singlet 0.2 eV higher, which may not be a minimum."]}, {"species": "C2H5", "name": "ethyl radical", "spins": {"C2H5": "doublet", "C2H5⁺": "singlet", "C2H5⁻": "singlet"}, "in_ωB97M-V_eV": {"adiabatic ionisation energy": 7.99, "adiabatic electron affinity": -0.24}}], "thresholds": [{"bond dissociation energy at 0 K": "YEt2(NH2) → YEt(NH2) + C2H5", "eV": {"ωB97M-V": 2.81, "PBE0-D3(BJ)": 2.6, "r²SCAN-D4": 2.54, "B2GP-PLYP-D3(BJ)": 2.67, "CCSD(T)": 2.77}, "agreement": "They agree on its sign, and span 0.27 eV (10% of ωB97M-V's).", "of_which_eV": {"zero-point": -0.08, "spin–orbit": 0.0}}, {"dissociative ionisation": "e⁻ + YEt2(NH2) → YEt(NH2)⁺ (rearranged) + C2H5 + 2 e⁻", "eV": {"ωB97M-V": 7.98, "PBE0-D3(BJ)": 7.83, "r²SCAN-D4": 7.71, "B2GP-PLYP-D3(BJ)": 7.95, "CCSD(T)": 8.07}, "agreement": "They agree on its sign, and span 0.36 eV (5% of ωB97M-V's).", "of_which_eV": {"zero-point": -0.06, "spin–orbit": 0.0}, "dissociation_energy_of_YEt2(NH2)⁺_into_these_in_ωB97M-V_eV": 0.95}, {"dissociative ionisation": "e⁻ + YEt2(NH2) → YEt(NH2) + C2H5⁺ + 2 e⁻", "eV": {"ωB97M-V": 10.8, "PBE0-D3(BJ)": 10.76, "r²SCAN-D4": 10.83, "B2GP-PLYP-D3(BJ)": 10.76, "CCSD(T)": 10.86}, "agreement": "They agree on its sign, and span 0.10 eV (1% of ωB97M-V's).", "of_which_eV": {"zero-point": -0.04, "spin–orbit": 0.0}, "dissociation_energy_of_YEt2(NH2)⁺_into_these_in_ωB97M-V_eV": 3.77}, {"dissociative attachment": "e⁻ + YEt2(NH2) → YEt(NH2)⁻ + C2H5", "eV": {"ωB97M-V": 1.98, "PBE0-D3(BJ)": 1.86, "r²SCAN-D4": 1.89, "B2GP-PLYP-D3(BJ)": 1.85, "CCSD(T)": 1.74}, "agreement": "They agree on its sign, and span 0.24 eV (12% of ωB97M-V's).", "of_which_eV": {"zero-point": -0.12, "spin–orbit": 0.0}, "dissociation_energy_of_YEt2(NH2)⁻_into_these_in_ωB97M-V_eV": 2.26}, {"dissociative attachment": "e⁻ + YEt2(NH2) → YEt(NH2) + C2H5⁻", "eV": {"ωB97M-V": 3.05, "PBE0-D3(BJ)": 2.98, "r²SCAN-D4": 2.98, "B2GP-PLYP-D3(BJ)": 3.01, "CCSD(T)": 2.99}, "agreement": "They agree on its sign, and span 0.07 eV (2% of ωB97M-V's).", "of_which_eV": {"zero-point": -0.12, "spin–orbit": 0.0}, "dissociation_energy_of_YEt2(NH2)⁻_into_these_in_ωB97M-V_eV": 3.33}, {"ion pair": "e⁻ + YEt2(NH2) → YEt(NH2)⁺ (rearranged) + C2H5⁻ + e⁻", "eV": {"ωB97M-V": 8.23, "PBE0-D3(BJ)": 8.22, "r²SCAN-D4": 8.15, "B2GP-PLYP-D3(BJ)": 8.29, "CCSD(T)": 8.29}, "agreement": "They agree on its sign, and span 0.14 eV (2% of ωB97M-V's).", "of_which_eV": {"zero-point": -0.1, "spin–orbit": 0.0}}]}, {"parts": [{"species": "YEt2", "name": "diethylyttrium", "spins": {"YEt2": "doublet", "YEt2⁺": "singlet", "YEt2⁻": "singlet"}, "in_ωB97M-V_eV": {"adiabatic ionisation energy": 5.06, "adiabatic electron affinity, to YEt2⁻ (rearranged)": 0.81}, "notes": ["YEt2 has 2 further Y–C contacts at a bonding distance (2.75 Å) and 2 further Y–H contacts at a bonding distance (2.38 Å).", "YEt2⁻ has 2 stretched or broken Y–H bonds (3.64 Å)."]}, {"species": "NH2", "name": "amino radical", "spins": {"NH2": "doublet", "NH2⁺": "triplet", "NH2⁻": "singlet"}, "in_ωB97M-V_eV": {"adiabatic ionisation energy": 11.11, "adiabatic electron affinity": 0.67}}], "thresholds": [{"bond dissociation energy at 0 K": "YEt2(NH2) → YEt2 + NH2", "eV": {"ωB97M-V": 4.36, "PBE0-D3(BJ)": 4.12, "r²SCAN-D4": 4.08, "B2GP-PLYP-D3(BJ)": 4.29, "CCSD(T)": 4.32}, "agreement": "They agree on its sign, and span 0.28 eV (6% of ωB97M-V's).", "of_which_eV": {"zero-point": -0.15, "spin–orbit": 0.0}}, {"dissociative ionisation": "e⁻ + YEt2(NH2) → YEt2⁺ + NH2 + 2 e⁻", "eV": {"ωB97M-V": 9.42, "PBE0-D3(BJ)": 9.24, "r²SCAN-D4": 9.16, "B2GP-PLYP-D3(BJ)": 9.4, "CCSD(T)": 9.48}, "agreement": "They agree on its sign, and span 0.32 eV (3% of ωB97M-V's).", "of_which_eV": {"zero-point": -0.11, "spin–orbit": 0.0}, "dissociation_energy_of_YEt2(NH2)⁺_into_these_in_ωB97M-V_eV": 2.39}, {"dissociative ionisation": "e⁻ + YEt2(NH2) → YEt2 + NH2⁺ + 2 e⁻", "eV": {"ωB97M-V": 15.46, "PBE0-D3(BJ)": 15.21, "r²SCAN-D4": 15.16, "B2GP-PLYP-D3(BJ)": 15.37, "CCSD(T)": 15.45}, "agreement": "They agree on its sign, and span 0.30 eV (2% of ωB97M-V's).", "of_which_eV": {"zero-point": -0.21, "spin–orbit": 0.0}, "dissociation_energy_of_YEt2(NH2)⁺_into_these_in_ωB97M-V_eV": 8.43}, {"dissociative attachment": "e⁻ + YEt2(NH2) → YEt2⁻ (rearranged) + NH2", "eV": {"ωB97M-V": 3.55, "PBE0-D3(BJ)": 3.41, "r²SCAN-D4": 3.49, "B2GP-PLYP-D3(BJ)": 3.45, "CCSD(T)": 3.29}, "agreement": "They agree on its sign, and span 0.26 eV (7% of ωB97M-V's).", "of_which_eV": {"zero-point": -0.16, "spin–orbit": 0.0}, "dissociation_energy_of_YEt2(NH2)⁻_into_these_in_ωB97M-V_eV": 3.83}, {"dissociative attachment": "e⁻ + YEt2(NH2) → YEt2 + NH2⁻", "eV": {"ωB97M-V": 3.69, "PBE0-D3(BJ)": 3.58, "r²SCAN-D4": 3.54, "B2GP-PLYP-D3(BJ)": 3.64, "CCSD(T)": 3.6}, "agreement": "They agree on its sign, and span 0.15 eV (4% of ωB97M-V's).", "of_which_eV": {"zero-point": -0.16, "spin–orbit": 0.0}, "dissociation_energy_of_YEt2(NH2)⁻_into_these_in_ωB97M-V_eV": 3.96}, {"ion pair": "e⁻ + YEt2(NH2) → YEt2⁺ + NH2⁻ + e⁻", "eV": {"ωB97M-V": 8.75, "PBE0-D3(BJ)": 8.7, "r²SCAN-D4": 8.63, "B2GP-PLYP-D3(BJ)": 8.75, "CCSD(T)": 8.76}, "agreement": "They agree on its sign, and span 0.13 eV (1% of ωB97M-V's).", "of_which_eV": {"zero-point": -0.12, "spin–orbit": 0.0}}]}], "notes": ["In ωB97M-V the lowest dissociative ionisation here is e⁻ + YEt2(NH2) → YEt(NH2)⁺ (rearranged) + C2H5 + 2 e⁻, at 7.98 eV. It's the lowest in the other methods too.", "Of the thresholds given, the lowest whose ion keeps its own bonds is e⁻ + YEt2(NH2) → YEt2⁺ + NH2 + 2 e⁻, at 9.42 eV.", "In ωB97M-V the lowest dissociative attachment here is e⁻ + YEt2(NH2) → YEt(NH2)⁻ + C2H5, at 1.98 eV. It's the lowest in the other methods too."]}, "structures": [{"species": "YEt2(NH2)", "spin": "singlet", "in_ωB97X-D3(BJ)": {"parts": [{"part": "Y", "count": 1, "Hirshfeld_charge_e": 0.74}, {"part": "Et", "count": 2, "distances_Å": {"Y–C": 2.337}, "Hirshfeld_charge_e": -0.22}, {"part": "NH2", "count": 1, "distances_Å": {"Y–N": 2.152}, "Hirshfeld_charge_e": -0.29}], "angles_degrees": {"C–Y–C": [122], "C–Y–N": [118]}, "zero_point_energy_eV": 4.065, "atoms_Å": "Y 0.000 0.000 0.000; C 0.583 -1.571 -2.125; C 0.617 -0.040 -2.254; H 1.551 -1.982 -1.787; H -0.174 -1.950 -1.375; H 0.297 -2.131 -3.032; H -0.165 0.303 -2.955; H 1.592 0.294 -2.642; C 1.492 -1.507 1.684; C 1.572 0.027 1.730; H 2.205 -1.940 0.960; H 0.479 -1.903 1.370; H 1.648 -2.033 2.641; H 1.192 0.402 2.697; H 2.615 0.363 1.622; N -2.068 0.336 0.488; H -2.463 0.472 1.413; H -2.838 0.449 -0.163"}}, {"species": "YEt2(NH2)⁺", "spin": "doublet", "⟨S²⟩_in_ωB97M-V": 0.75, "starts_relaxed": {"by the learned potential": 30, "by DFT": 3}, "in_ωB97X-D3(BJ)": {"parts": [{"part": "Y", "count": 1, "Hirshfeld_charge_e": 0.88, "Hirshfeld_spin": 0.12}, {"part": "Et", "count": 1, "distances_Å": {"Y–C": 2.252}, "Hirshfeld_charge_e": -0.06, "Hirshfeld_spin": 0.0}, {"part": "Et", "count": 1, "distances_Å": {"Y–C": 2.69}, "Hirshfeld_charge_e": 0.38, "Hirshfeld_spin": 0.87}, {"part": "NH2", "count": 1, "distances_Å": {"Y–N": 2.077}, "Hirshfeld_charge_e": -0.19, "Hirshfeld_spin": 0.01}], "angles_degrees": {"C–Y–C": [115], "C–Y–N": [110, 119]}, "zero_point_energy_eV": 4.052, "atoms_Å": "Y 0.000 0.000 0.000; C -2.340 -0.878 0.937; C -2.231 0.306 -0.028; H -2.647 -0.595 1.955; H -1.359 -1.438 1.127; H -2.999 -1.688 0.592; H -2.618 1.236 0.414; H -2.770 0.118 -0.971; C 0.686 1.180 -2.327; C 1.132 -0.245 -2.428; H 1.234 1.764 -1.562; H 0.896 1.705 -3.281; H -0.409 1.294 -2.189; H 2.197 -0.490 -2.337; H 0.496 -0.979 -2.939; N 0.870 1.255 1.408; H 0.337 1.962 1.907; H 1.821 1.315 1.758"}}, {"species": "YEt2(NH2)⁻", "spin": "doublet", "⟨S²⟩_in_ωB97M-V": 0.75, "starts_relaxed": {"by the learned potential": 30, "by DFT": 3}, "in_ωB97X-D3(BJ)": {"parts": [{"part": "Y", "count": 1, "Hirshfeld_charge_e": 0.18, "Hirshfeld_spin": 0.91}, {"part": "Et", "count": 2, "distances_Å": {"Y–C": 2.402}, "Hirshfeld_charge_e": -0.42, "Hirshfeld_spin": 0.04}, {"part": "NH2", "count": 1, "distances_Å": {"Y–N": 2.182}, "Hirshfeld_charge_e": -0.35, "Hirshfeld_spin": 0.02}], "angles_degrees": {"C–Y–C": [103], "C–Y–N": [105, 108]}, "zero_point_energy_eV": 4.017, "atoms_Å": "Y 0.000 0.000 0.000; C 0.852 -2.483 -1.987; C 0.609 -0.969 -2.112; H 1.654 -2.706 -1.260; H -0.051 -3.005 -1.618; H 1.141 -2.987 -2.934; H -0.174 -0.778 -2.876; H 1.524 -0.474 -2.503; C 1.021 -2.396 2.055; C 1.521 -1.036 1.539; H 0.780 -3.083 1.222; H 0.089 -2.286 2.640; H 1.737 -2.938 2.708; H 1.744 -0.368 2.398; H 2.492 -1.171 1.015; N -1.966 -0.772 0.549; H -2.145 -1.473 1.261; H -2.865 -0.531 0.145"}}], "run_times": ["ωB97X-D3(BJ) relaxations of a neutral species, with its vibrations, and its single points in four functionals and with spin–orbit coupling, and its ions at that structure, its Hartree–Fock orbitals and its dipole in small fields, in PySCF, 2 runs (15 to 18 atoms): 690 to 792 s each on 8 vCPUs (AMD EPYC, Intel Xeon).", "CCSD(T) in a quadruple-zeta basis, in PySCF, 11 runs (15 to 18 atoms): 188 to 5,015 s each on 16 vCPUs (AMD EPYC, Intel Xeon).", "search over the ions' shapes, conformers and spins, with the learned potential OrbMol-v2, 5 runs (3 to 18 atoms): 16 to 88 s each on 4 vCPUs (AMD EPYC).", "ωB97X-D3(BJ) relaxations of a cation, with its vibrations, and its single points in four functionals and with spin–orbit coupling, in PySCF, 2 runs (15 to 18 atoms): 489 to 861 s each on 8 vCPUs (AMD EPYC, Intel Xeon).", "ωB97X-D3(BJ) relaxations of an anion, with its vibrations, and its single points in four functionals and with spin–orbit coupling, in PySCF, 2 runs (15 to 18 atoms): 829 to 1,144 s each on 8 vCPUs (AMD EPYC, Intel Xeon).", "search over shapes, conformers and spins, with the learned potential OrbMol-v2 (11 atoms): 25 s on 4 vCPUs (AMD EPYC).", "ωB97X-D3(BJ) relaxations of a neutral species, with its vibrations, and its single points in four functionals and with spin–orbit coupling, and its ions at that structure, its Hartree–Fock orbitals and its dipole in small fields, in PySCF, 3 runs (3 to 11 atoms): 36 to 919 s each on 4 vCPUs (AMD EPYC).", "CCSD(T) in a quadruple-zeta basis, in PySCF, 6 runs (11 atoms): 135 to 702 s each on 8 vCPUs (AMD EPYC, Intel Xeon).", "ωB97X-D3(BJ) relaxations of a cation, with its vibrations, and its single points in four functionals and with spin–orbit coupling, in PySCF, 3 runs (3 to 11 atoms): 22 to 616 s each on 4 vCPUs (AMD EPYC).", "ωB97X-D3(BJ) relaxations of an anion, with its vibrations, and its single points in four functionals and with spin–orbit coupling, in PySCF, 3 runs (3 to 11 atoms): 26 to 1,065 s each on 4 vCPUs (AMD EPYC, Intel Xeon).", "CCSD(T) in a quadruple-zeta basis, in PySCF, 6 runs (3 to 7 atoms): 9 to 39 s each on 4 vCPUs (AMD EPYC)."]}